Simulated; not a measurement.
{"formula": "Co2SiO4", "space_group": "Pnma", "property": "sound speeds, the Debye temperature, and rough estimates of the thermal conductivity", "method": {"name": "Christoffel's equation for sound, starting from the crystal as relaxed in r²SCAN+U (U = 2.3 eV on Co)", "program": "dft", "run_in": "r²SCAN+U", "by_quantity": ["Debye temperature, longitudinal speed of sound, transverse speed of sound: r²SCAN+U, from the elastic constants"], "in_general": "The elastic constants, from strained cells in the ground state's own method, give the speeds and the Debye temperature. Cahill's model gives the conductivity of a glass, and Slack's formula a rough one for the crystal, with no scattering calculated and the anharmonicity guessed from Poisson's ratio. In our test on 51 measured crystals, with r²SCAN's elastic constants, Slack's was typically off by a factor of 2.6, either way. The ground state's own program gives the stresses. Our own scripts fit the elastic constants to them, and apply the published formulas."}, "values": {"longitudinal_sound_speed_of_a_polycrystal_in_km/s": 7.09, "shear_sound_speed_of_a_polycrystal_in_km/s": 3.71, "Debye_mean_of_the_sound_speeds_in_km/s": 4.13, "highest_sound_speed_in_any_direction_in_km/s": 8.08, "lowest_sound_speed_in_any_direction_in_km/s": 3.37, "acoustic_impedance_of_a_polycrystal_in_MRayl": 33.4, "Debye_temperature_from_the_elastic_constants_in_K": 560, "least_lattice_thermal_conductivity_at_300_K_by_Cahill's_model_in_W/(m_K)": 1.33, "lattice_thermal_conductivity_at_300_K_by_Slack's_formula_in_W/(m_K)": 3.8}, "structure": {"cell": {"a": 10.268, "b": 6.014, "c": 4.798}, "sites": [["Co", "4a", 0, 0, 0], ["Co", "4c", 0.2247, 0.25, 0.4919], ["Si", "4c", 0.4057, 0.25, 0.9271], ["O", "4c", 0.0527, 0.25, 0.715], ["O", "4c", 0.4078, 0.25, 0.2655], ["O", "8d", 0.1634, 0.5334, 0.2807]], "relaxed_in": "r²SCAN+U (U = 2.3 eV on Co)", "starting_structure": "a measured one from the Crystallography Open Database"}, "notes_on_the_results": {"notes": ["Sound, from the elastic constants by the DFT code's r²SCAN+U: in a polycrystal 7.09 km/s lengthwise and 3.71 in shear, from a bulk modulus of 150 GPa, a shear modulus of 64.9 GPa and a density of 4.71 g/cm³. Its acoustic impedance is 33.4 MRayl.", "The three waves' speeds in km/s are 6.53, 3.76 and 3.37 along a; 7.03, 3.79 and 3.37 along b; 8.08, 3.79 and 3.76 along c. Over all directions they range from 3.37 to 8.08.", "Debye temperature: 560 K, from a mean speed of 4.13 km/s, which is over the single crystal's directions and weights the slowest waves most.", "Cahill's model gives 1.33 W/(m K) at 300 K for the conductivity that its lattice would have as a glass, which is roughly the least that it could have.", "Slack's formula gives 3.8 W/(m K) at 300 K, for 28 atoms in the primitive cell and a Grüneisen parameter of 1.84, which is only guessed from Poisson's ratio, 0.31. No scattering of phonons was calculated."]}, "run_times": {"this_calculation": ["r²SCAN+U relaxation in a fixed cell for the elastic constants, 7 runs (28 atoms, 72 k-points, spin-polarised): from 1.9 min (3 steps) to 21 min (9 steps) on 16 vCPUs, summing to 93 min."]}}